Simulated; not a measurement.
{"formula": "Y3Rh9Si2Bi3", "space_group": "P-62m", "property": "relaxed structure and formation energy", "method": {"name": "r²SCAN", "program": "dft", "known_error": "On alloys and other crystals with few anions or none in our tests, it missed measured formation enthalpies by 0.05 eV per atom and volumes by 1.5% on average. Its competing phases and elements may have used any of our builds. Put on one zero, their energies agreed within 0.13 meV per atom in nine of ten, but about one magnetic run in fifty ended in another state."}, "notes": ["A learned potential took the relaxation's first steps, and DFT finished it. No distortion of lower symmetry was looked for, except any that an order of spins or orbitals brings, so the crystal may be unstable against one.", "The values with spin–orbit coupling rest on a further run, with no atom moved. All the others leave it out. In our tests on four compounds of Pb, formation energies lay 0.12 eV per atom below measured enthalpies on average without the coupling, and 0.03 below with it.", "The hull is built from a list of measured and predicted phases of these elements, in the same method. Most of those were relaxed by a learned potential and then loosely by DFT, which in a few left the potential's cell as it was.", "In our tests the cohesive energies of 22 transition metals missed by 0.4 eV per atom on average, and a compound carries its elements' errors in proportion.", "Without spin–orbit coupling, which lowers free atoms of Tl, Pb, Bi and Po, the cohesive energy is too high.", "The states at the Fermi level are averaged over about 0.1 eV.", "A label such as Rh1 counts that element's sites, in the structure's order.", "Our list of phases has no other structure of this formula, so none was compared."], "values": {"formation_energy_eV_per_atom": -0.736, "energy_above_hull_meV_per_atom": 14, "cohesive_energy_eV_per_atom": 5.29, "band_gap_eV": 0.0, "states_at_fermi_level_per_eV_per_atom": 0.41, "unenhanced_sommerfeld_coefficient_mJ_per_K2_per_mol_of_atoms": 0.97, "density_g_per_cm3": 10.35, "volume_Å3_per_atom": 17.71, "magnetic_order": "none", "formation_energy_with_spin_orbit_eV_per_atom": -0.703, "band_gap_with_spin_orbit_eV": 0.0, "states_at_fermi_level_with_spin_orbit_per_eV_per_atom": 0.44, "dimensions_of_bonding": 3, "is_polar": false, "nearest_neighbours_Å": {"Rh–Si": 2.42, "Rh–Bi": 2.77, "Y–Rh": 2.91}, "neighbours": {"Y": "10 Rh (2 at 2.91, 4 at 3.16 and 4 at 3.17 Å), 2 Si at 2.99 Å, 3 Bi (2 at 3.42 and 1 at 3.51 Å) and 2 Y at 3.63 Å", "Rh1": "4 Bi at 2.77 Å, 4 Rh (2 at 2.85 and 2 at 3.03 Å) and 2 Y at 2.91 Å", "Rh2": "2 Si at 2.42 Å (97° apart), 3 Rh (2 at 2.78 and 1 at 3.03 Å), 2 Bi at 2.84 Å and 4 Y (2 at 3.16 and 2 at 3.17 Å)", "Si": "6 Rh at 2.42 Å and 3 Y at 2.99 Å", "Bi": "8 Rh (4 at 2.77 and 4 at 2.84 Å) and 3 Y (2 at 3.42 and 1 at 3.51 Å)"}, "shortest_distances_of_other_pairs_Å": {"Si–Si": 3.63, "Bi–Bi": 3.63, "Si–Bi": 3.8}, "lowest_mixture_of_other_formulas": [{"formula": "Y2Rh6Si", "space_group": "Fm-3m", "share_of_atoms": 0.318, "formation_energy_eV_per_atom": -0.788, "structure_is_by_analogy": true}, {"formula": "YRhBi", "space_group": "F-43m", "share_of_atoms": 0.247, "formation_energy_eV_per_atom": -0.853, "structure_is_from": "our own calculations"}, {"formula": "Y2Rh12Si7", "space_group": "P-3", "share_of_atoms": 0.247, "formation_energy_eV_per_atom": -1.022, "structure_is_from": "Alexandria"}, {"formula": "RhBi", "space_group": "P6_3/mmc", "share_of_atoms": 0.188, "formation_energy_eV_per_atom": -0.192, "structure_is_from": "the Materials Project"}], "energy_above_that_mixture_meV_per_atom": 14}, "structure": {"cell": {"a": 9.792, "c": 3.626}, "sites": [["Y", "3f", 0.4007, 0, 0], ["Rh", "3g", 0.1682, 0, 0.5], ["Rh", "6k", 0.1896, 0.7019, 0.5], ["Si", "2c", "1/3", "2/3", 0], ["Bi", "3f", 0.7591, 0, 0]], "relaxed_in": "r²SCAN", "before_relaxation": {"source": "a guess, made by putting other elements into another crystal's structure, and relaxing or resizing it with learned potentials", "space_group": "P-62m", "cell": {"a": 9.82, "c": 3.601}, "sites": [["Y", "3f", 0.4051, 0, 0], ["Rh", "3g", 0.1721, 0, 0.5], ["Rh", "6k", 0.1902, 0.7037, 0.5], ["Si", "2c", "1/3", "2/3", 0], ["Bi", "3f", 0.7618, 0, 0]]}}, "notes_on_the_results": {"notes": ["The formation energy is relative to hcp Y (ferromagnetic in r²SCAN, unlike the real metal; the moments lower that metal by about 40 meV per Y atom), fcc Rh, diamond Si and rhombohedral Bi.", "The relaxed crystal is itself among the listed phases, one built by analogy with a form of Ho₃Rh₉Sn₃Si₂.", "No lower state came from starting with parallel or opposed spins."]}, "run_times": {"relaxation_and_ground_state": ["The learned potential PET-MAD, first guess at the structure, which DFT may not use (17 atoms): 12 s on 4 vCPUs (AMD EPYC).", "r²SCAN single point, 6 runs (17 atoms): from 28 s (160 k-points, light settings) to 81 s (160 k-points, spin-polarised, light settings) on 4 vCPUs (Intel Xeon), summing to 6.0 min.", "r²SCAN single point, 5 runs (spin-polarised, light settings): from 21 s (17 atoms, 160 k-points) to 2.2 min (34 atoms, 80 k-points) on 16 vCPUs, summing to 5.6 min.", "r²SCAN relaxation, 2 runs (17 atoms): 27 s (160 k-points, 9 steps) and 32 s (350 k-points, 8 steps) on 16 vCPUs.", "r²SCAN single point with band energies (17 atoms, 176 k-points, bands at 100 k-points): 16 s on 16 vCPUs (AMD EPYC).", "r²SCAN single point with density of states (17 atoms, 72 k-points, 576-point k-mesh for the density of states): 10 s on 16 vCPUs (AMD EPYC).", "r²SCAN+SOC single point with density of states (17 atoms, 72 k-points, 576-point k-mesh for the density of states): 59 s on 16 vCPUs (AMD EPYC).", "Together these used 2.5 vCPU-hours."]}}